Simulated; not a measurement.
{"formula": "YCuSi", "space_group": "I4_1md", "property": "electric field gradients and quadrupole couplings", "method": {"name": "r²SCAN", "program": "dft", "known_error": "In our tests on 74 crystals, 83 quadrupole couplings of various elements lay typically 10% from the measured ones, and within 25% four times in five, though small ones can be far off."}, "notes": ["The gradients are for atoms at rest. Vzz is the tensor's principal value of largest size. A coupling is the size of eQVzz/h, for the isotope's tabulated quadrupole moment Q (Stone, IAEA, INDC(NDS)-0833, 2021)."], "caution": "Some of these results are doubtful; see the notes after them.", "values": {"sites": {"Y": {"Vzz_1e21_V_per_m2": 0.55, "asymmetry": 0.33}, "Cu": {"Vzz_1e21_V_per_m2": 4.81, "asymmetry": 0.15, "Vzz_axis": "at right angles to c", "isotope": "63Cu", "quadrupole_coupling_size_MHz": 25.6, "highest_NQR_line_MHz": 12.8}, "Si": {"Vzz_1e21_V_per_m2": 1.02, "asymmetry": 0.94}}}, "structure": {"cell": {"a": 4.026, "c": 13.886}, "sites": [["Y", "4a", 0, 0, 0], ["Cu", "4a", 0, 0, 0.4153], ["Si", "4a", 0, 0, 0.5835]], "relaxed_in": "r²SCAN", "starting_structure": "a calculated one from the Alexandria database"}, "ground_state": {"method": "r²SCAN", "program": "dft", "energy_above_hull_meV_per_atom": 32, "magnetic_order": "none"}, "notes_on_the_results": {"notes": ["By Löwdin's projections, Cu's d orbitals hold 9.66 electrons, and dxy + dx²−y² − (dxz + dyz)/2 − dz² is −0.06, with z along the axis of Vzz. These counts move charge from anions to cations, so they compare only between sites with like neighbours, and to about 0.03 electron. A positive imbalance makes Vzz more positive, but uneven p orbitals, which aren't counted, often outweigh it.", "At Y and Si, a coarser mesh of k-points may change the gradient by up to a quarter, or by 0.04 × 10²¹ V/m² where it is small.", "Where the asymmetry is near 1, Vzz's sign and axis say little.", "The remaining notes are on the crystal's structure and ground state.", "The crystal lies 32 meV per atom above another structure of this formula, a measured one (COD 1542223) in space group P6_3/mmc."]}, "run_times": {"this_property": ["r²SCAN single point with electric field gradients (6 atoms, 3,456 k-points): 18 s on 16 vCPUs (Intel Xeon).", "r²SCAN single point with electric field gradients (6 atoms, 1,728 k-points): 32 s on 4 vCPUs (Intel Xeon).", "r²SCAN single point (6 atoms, 800 k-points): 22 s on 4 vCPUs (AMD EPYC).", "Together these used 8.4 vCPU-minutes."]}}